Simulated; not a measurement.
{"step": "CHCHCHC* → CCHCHC* + H*", "face": "Ni(111)", "about": "Part of a network of reactions for the thermal atomic layer deposition of Ni on itself. The slab was cut from the crystal at rev-vdW-DF2's lattice (a = 3.497 Å), and is 6.1 Å thick, with its lowest 50% of atoms held. It's a magnet in rev-vdW-DF2, with up to 0.7 μB on an atom, and the learned potentials that proposed its structures take no spin. In rev-vdW-DF2's tests of this slab with Cl, CO and an adatom, a finer k-mesh than the energies' moved an energy of adsorption by up to 0.01 eV (0.8%), a wider cell (where the site was the same) by 0.007 eV (0.4%), and more held layers by 0.01 eV (0.6%), where the percentages are of those energies' mean size. r²SCAN+rVV10 makes the clean slab a stronger magnet than rev-vdW-DF2 does (0.81 μB an atom against 0.65), and can stand apart on it: counted from CH₄ and H₂, it puts a C atom 0.48 eV higher, against at most 0.13 on the pure metals without spin.", "method": "Plane-wave PAW DFT in our DFT code. rev-vdW-DF2 made the structures and vibrations, from starts that learned potentials proposed, and r²SCAN+rVV10, optB88-vdW and RPBE are single points on those structures. optB88-vdW is close kin to rev-vdW-DF2, so their agreement shows little, and RPBE has no dispersion, so it binds large fragments too weakly. A star marks what is adsorbed. Each fragment is alone in its cell on a clean face, where a film that grows is crowded and rough. Energies are electronic, with no zero-point energy unless they say so. The slab is Ni64, with its lowest 32 atoms held, in a cell of 0.85 nm² by 22.5 Å, with a dipole correction. Its k-mesh is 2×2 shifted for structures and 3×3 shifted for energies, which are extrapolated from a Gaussian smearing of 0.2 eV. Each energy had a search for lower electronic states. rev-vdW-DF2's also tested for a magnet, and the other methods have spin only where it found one. Wavenumbers are with the slab held still, so by the reduced mass the stretch of a bond to one of its atoms is too low, by up to about half where that atom is much the lighter. Reactants and products are each at their lowest found, and apart, from runs that aren't among those timed here. Atoms count as bonded within 1.22 times the sum of their covalent radii plus 0.1 Å, and hollows of different stacking aren't told apart.", "search": "The learned potential PET-MAD began 18 scans and 40 guesses with the bonds half made, and refined the lowest, which it also tried at 24 other places. Another learned potential climbed from 32 copies of the lowest tops. DFT tried 4 of the lowest paths, and a lower one may exist. Moves between sites and conformers are taken to be faster than the step. One calculator jumped between all these structures, which is the likely cause of any warning on its trajectory's energy.", "known_errors": ["Against 15 barriers of small molecules on Ru, Rh, Ir and NiAl, derived from measurements (three are those of functionals that match molecular beams, one of them RPBE), the mean absolute error was 0.41 eV (46% of the mean size) in rev-vdW-DF2, 0.50 (55%) in r²SCAN+rVV10, 0.35 (39%) in optB88-vdW and 0.16 (18%) in RPBE. On average rev-vdW-DF2 put the 7 from the gas 0.56 eV (77%) too low, the 5 splittings on the surface 0.29 eV (31%) too low and the 3 recombinations 0.28 eV (22%) too high. In rev-vdW-DF2, 29 differences between them of over 0.2 eV (0.87 on average) were 58% off, and 86% had the right sign. So rev-vdW-DF2 missed our pass mark (0.2 eV and 25%, with differences under 50% off and 85% right in sign). RPBE met it. Trends between faces are barely tested. No measured case had a halogen, a precursor or a large ligand, or was on Mo or a silicide.", "A random 162 steps were searched again on PET-MAD alone, about three times as hard and from another seed. In rev-vdW-DF2 its top was over 0.1 eV lower (about 14% of a typical barrier) in 24, and that much higher in 11. Only 10 of the lower ones were converged saddles that lead to the products, and those were at most 0.5 eV lower.", "As a test of the program alone, VASP made r²SCAN+rVV10 single points on the same structures for 1099 steps of smaller fragments without spin. Its barriers differed from our DFT code's by a mean 0.004 eV (0.6% of their mean size), and by at most 0.03."], "outcome": "The top is a saddle that was converged on DFT's forces, with a negative curvature along its mode. DFT relaxations from its two sides gave the structures before and after it. Those could stop at 0.05 eV/Å, so either may be a shelf and no true minimum.", "top_above_the_reactants_eV": {"rev-vdW-DF2": 0.52, "r²SCAN+rVV10": 0.53, "optB88-vdW": 0.57, "RPBE": 0.59, "range": "0.07 eV, 13% of their mean size (0.05 eV without RPBE)"}, "reaction_energy_eV": {"rev-vdW-DF2": -0.07, "r²SCAN+rVV10": -0.01, "optB88-vdW": -0.05, "RPBE": -0.03, "range": "0.06 eV, of values near zero (0.06 eV without RPBE)", "signs": "too near zero to tell"}, "rates": {"about": "By transition-state theory, at kT/h over the highest in free energy of the top and the two sides, with no tunnelling, diffusion or count of equivalent paths. Where two fragments meet, a constant is per site, and is to be multiplied by both coverages. The adsorbate's atoms vibrate harmonically on a rigid slab, with imaginary modes and those under 50 cm⁻¹ raised to that, which understates the entropy of what is loosely bound.", "°C": [200, 300, 400], "forward": {"rev-vdW-DF2_zero_point_change_to_the_top_eV": -0.13, "rev-vdW-DF2_prefactor_over_the_top_at_300_°C_per_s": "1.3e+13", "log10_rate_constant_per_s": {"rev-vdW-DF2": [8.8, 9.6, 10.2], "r²SCAN+rVV10": [8.8, 9.6, 10.2], "optB88-vdW": [8.3, 9.2, 9.9], "RPBE": [8.2, 9.1, 9.7], "range": [0.6, 0.5, 0.5], "range_without_RPBE": [0.5, 0.4, 0.3]}}, "backward": {"rev-vdW-DF2_zero_point_change_to_the_top_eV": -0.04, "rev-vdW-DF2_prefactor_over_the_top_at_300_°C_per_s": "1.5e+13", "log10_rate_constant_per_s": {"rev-vdW-DF2": [7.2, 8.3, 9.1], "r²SCAN+rVV10": [7.8, 8.8, 9.5], "optB88-vdW": [6.9, 8.1, 8.9], "RPBE": [7.0, 8.1, 9.0], "range": [0.9, 0.7, 0.6], "range_without_RPBE": [0.9, 0.7, 0.6]}}}, "in_rev-vdW-DF2": {"apart": {"CHCHCHC*": "C to 3 Ni (×2); C to 1 Ni (×2)", "CCHCHC*": "C to 3 Ni (×2); C to 1 Ni (×2)", "H*": "H to 3 Ni"}, "along_the_path": {"before": {"eV_against_the_top_on_the_structures_mesh": -0.53, "parting_C6–H7_Å": 1.13, "bonded": "C to 3 Ni (×2); C to 1 Ni (×2)"}, "top": {"eV_against_the_top_on_the_structures_mesh": 0.0, "parting_C6–H7_Å": 1.6, "bonded": "C to 3 Ni (×2); C to 1 Ni (×2); H to 1 Ni"}, "after": {"eV_against_the_top_on_the_structures_mesh": -0.54, "parting_C6–H7_Å": 2.59, "bonded": "C to 3 Ni (×2); C to 1 Ni (×2); H to 3 Ni"}}, "at_the_top": {"bonds_to_the_slab_Å": {"C1–Ni(s)": [1.8, 1.9, 1.9], "C2–Ni(s)": [2.19], "C4–Ni(s)": [2.19], "C6–Ni(s)": [1.81, 1.92, 1.93], "H7–Ni(s)": [1.54]}, "own_bonds_Å": {"C1–C2": 1.41, "C2–H3": 1.09, "C2–C4": 1.46, "C4–H5": 1.09, "C4–C6": 1.41}, "bader_charge_e": -0.87, "bader_charges_e": {"C1": -0.44, "C2": -0.06, "H3": 0.07, "C4": -0.05, "H5": 0.07, "C6": -0.42, "H7": -0.05}, "work_function_eV": {"clean": 5.33, "with_it": 4.74}, "d_band_centre_of_the_bonded_atoms_when_clean_eV": -1.46, "moment_of_the_cell_μB": {"clean": 41.45, "with_it": 39.0}, "largest_move_of_a_slab_atom_Å": 0.13, "wavenumbers_cm-1": "881i 184 239 299 339 382 415 491 503 519 738 749 815 995 1136 1186 1276 1376 1709 3052 3065", "structure_Å": "C1 0.00 0.00 1.22; C2 -1.09 -0.01 2.11; H3 -1.27 0.76 2.87; C4 -1.83 -1.26 2.11; H5 -2.60 -1.47 2.86; C6 -1.30 -2.23 1.23; H7 -2.12 -3.59 1.37; Ni(s) 0.04 -1.51 0.06; Ni(s) -1.32 0.75 0.08; Ni(s) 1.24 0.70 0.11; Ni(s) -2.58 -1.38 0.06; Ni(s) -1.26 -3.65 0.11"}}, "run_times": ["a search for a fragment's poses with the learned potential PET-MAD (71 atoms): 558 s on 16 vCPUs (Intel Xeon).", "a search for a step's saddles with the learned potential PET-MAD (71 atoms): 1,203 s on 16 vCPUs (Intel Xeon).", "rev-vdW-DF2 search for a saddle and its ends in our DFT code, with the learned potential PET-MAD choosing the steps, 2 runs (71 atoms): 1,761 to 2,136 s each on 16 vCPUs (Intel Xeon).", "rev-vdW-DF2 relaxation of a slab in our DFT code (64 atoms): 78 s on 16 vCPUs (AMD EPYC).", "rev-vdW-DF2 single point on a slab in our DFT code, with a search for lower electronic states, 3 runs (64 to 71 atoms): 145 to 168 s each on 16 vCPUs (AMD EPYC, Intel Xeon).", "r²SCAN+rVV10 single point on a slab in our DFT code, with a search for lower electronic states, 2 runs (64 to 71 atoms): 550 to 1,018 s each on 16 vCPUs (Intel Xeon).", "optB88-vdW single point on a slab in our DFT code, with a search for lower electronic states, 2 runs (64 to 71 atoms): 158 to 169 s each on 16 vCPUs (AMD EPYC).", "RPBE single point on a slab in our DFT code, with a search for lower electronic states, 2 runs (64 to 71 atoms): 199 to 316 s each on 16 vCPUs (Intel Xeon).", "searches for saddles and their ends with a learned potential, and not DFT (71 atoms): 7 s on one shared H100.", "rev-vdW-DF2 force constants of an adsorbate by finite differences in our DFT code, 2 runs (71 atoms): 789 to 1,162 s each on 16 vCPUs (Intel Xeon)."]}